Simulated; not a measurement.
{"reaction": "SeH(vinyl) → SeH2 + C2H2", "what": "β-Hydride elimination from vinyl in hydrido(vinyl)selenium, in the gas", "ligands": {"vinyl": "vinyl"}, "about": "Each species is calculated as one uncharged molecule in vacuum, in its lowest form found, whatever its form in a real solid, liquid or vapour. Molecules are chosen to fill series, and some have never been made.", "series": ["β-Hydride elimination from vinyl in MH(vinyl), in the gas", "β-Hydride elimination from X in SeHX, in the gas"], "method": {"program": "The DFT code, in Gaussian basis sets, with all electrons and scalar relativity (X2C).", "structures": "Shapes, conformers and spins were searched with the learned potential OrbMol-v2. The lowest few of each spin were then relaxed in PBE0-D3(BJ), which also gave the harmonic vibrations. That used x2c-TZVPPall on C and H, and the energies' basis on other atoms.", "energies": "Single points on those structures, each with a search for lower electronic states, in x2c-TZVPPall (quadruple zeta from K on) with added diffuse functions, and with no counterpoise correction. Open shells are unrestricted, and so is a singlet where that lowers it. Each species has the spin that is lowest in ωB97M-V, which is the main method. ωB97M(2) is a double hybrid.", "CCSD(T)": "On restricted Hartree–Fock orbitals, in x2c-TZVPPall, plus MP2's change on going to x2c-QZVPPall with added diffuse functions. Hf to Hg instead have cc-pwCVTZ-PP and cc-pwCVQZ-PP, with core potentials. The valence is correlated, with any shells just under it, and the rest is frozen. It isn't extrapolated to a complete basis.", "thermal_terms": "An ideal gas at 1 bar, of rigid rotors with PBE0-D3(BJ)'s unscaled harmonic vibrations. The entropy of modes under about 100 cm⁻¹ is damped by Grimme's formula. Only one conformer counts, so entropies and free energies of floppy molecules are rough. All the methods share these terms, and the spin–orbit shift.", "charges_and_bond_orders": "Intrinsic charges and spin populations come from the DFT code's own form of intrinsic atomic orbitals, and bond orders are Wiberg–Mayer indices in similar orbitals.", "spin_orbit_coupling": "Only degenerate radicals' first-order lowering is counted, from their PBE0 orbitals, or for a free atom from the DFT code's built-in PBE atom."}, "check_against_measurements": "This kind of step is unchecked, as the check had no such case. On 16 measured enthalpies of reductive elimination (of H2, CH4, SiH4 or a halogen, mostly from groups 13 and 14), ωB97M-V is off by a mean of 11 kJ/mol (3.7%), and passes the marks that were set beforehand.", "check_of_the_search": "Of 139 random reactions that were searched again, with 2.5 times the effort and other random starts, 0 of 263 species and 2 of 32 saddles came out over 4 kJ/mol lower. The largest fall in a barrier was 41 kJ/mol (13%). The reaction enthalpies moved by a mean of 0.1 kJ/mol (0.04%). That leaves out 1 whose repeat hadn't ended.", "products_less_reactants": {"enthalpy_at_298_K_kJ_per_mol": {"ωB97M-V": 133.8, "PBE0-D3(BJ)": 158.2, "r²SCAN-D4": 150.4, "ωB97M(2)": 131.1, "CCSD(T)": 128.5}, "agreement": "The 5 values agree on its sign. They span 30 kJ/mol, or 22% of ωB97M-V's.", "its_parts_kJ_per_mol": {"ωB97M-V electronic energy": 151.5, "spin–orbit shift": 0.0, "PBE0-D3(BJ) zero-point energy": -23.7, "heating to 298 K": 6.0}, "PBE0-D3(BJ)_entropy_at_298_K_J_per_mol_K": 133, "ωB97M-V_Gibbs_energy_at_1_bar_kJ_per_mol": {"298 K": 94, "500 K": 67, "700 K": 39}, "D3(BJ)_dispersion's_part_of_PBE0's_value_kJ_per_mol": 6.3}, "barrier": {"path": "One step, in the reactant's spin, in which a hydrogen moves from the ligand's β carbon to the centre, through a four-membered ring. No other mechanism was searched, and one may be faster.", "search": "It's the lowest found in 16 tries with the learned potential OrbMol-v2, refined in PBE0-D3(BJ). It was followed downhill to both sides in PBE0-D3(BJ) too.", "check_against_measurements": "This reaction counts as unchecked, as the check had too few cases like it. A check on 9 measured activation energies (of β-hydride elimination from alkyls of B, Al and Ga, and of the decay of SiH4, Si2H6 and GeH4) missed its marks, as only 5 gave a saddle in PBE0. With ωB97M-V added for such saddles, 9 of the same cases give one, and ωB97M-V is off by a mean of 10 kJ/mol (6.3%), and most on Si2H6, whose saddle lies under its products. Its changes between like molecules are 83% off, and too few are clear for a verdict.", "from_the_separate_reactants_to_the_saddle_without_tunnelling": {"enthalpy_at_298_K_kJ_per_mol": {"ωB97M-V": 338.1, "PBE0-D3(BJ)": 327.9, "r²SCAN-D4": 311.2, "ωB97M(2)": 339.2, "CCSD(T)": 328.5}, "agreement": "The 5 values agree on its sign. They span 28 kJ/mol, or 8% of ωB97M-V's.", "its_parts_kJ_per_mol": {"ωB97M-V electronic energy": 362.9, "spin–orbit shift": 0.0, "PBE0-D3(BJ) zero-point energy": -26.8, "heating to 298 K": 1.9}, "PBE0-D3(BJ)_entropy_at_298_K_J_per_mol_K": 21, "ωB97M-V_Gibbs_energy_at_1_bar_kJ_per_mol": {"298 K": 332, "500 K": 327, "700 K": 322}, "D3(BJ)_dispersion's_part_of_PBE0's_value_kJ_per_mol": 0.0}, "saddle_in_PBE0-D3(BJ)": {"imaginary_wavenumber_cm⁻¹": 1811, "breaking": [{"bond": "C–H", "length_Å": 1.292, "order": 0.49}, {"bond": "Se–C", "length_Å": 2.794, "order": 0.51}], "forming": [{"bond": "Se–H", "length_Å": 1.891, "order": 0.42}], "moving_hydrogen's_intrinsic_charge_e": 0.21, "centre's_intrinsic_charge_e": -0.37, "atoms_Å": "Se 0.000 0.000 0.000; H 0.116 0.798 -1.224; C -0.501 2.595 1.358; C 0.721 2.348 1.331; H -1.182 3.359 1.698; H -0.855 1.503 0.765; H 1.775 2.173 1.335"}}, "rates": {"method": "Transition-state theory for this one path, with no tunnelling or recrossing. It's capped where the step or its reverse would outrun the collisions of hard spheres 5 Å across. It's the forward rate alone, in the high-pressure limit, so a small molecule at a reactor's pressure can be far slower, and a surface far faster. The rates aren't checked against measurements, and an error of 10 kJ/mol changes one 8-fold at 300 °C. The methods share their entropies, whose error can be tenfold too, and isn't in the spread.", "200 °C": {"log10_of_the_rate_per_s": {"ωB97M-V": -23.2, "PBE0-D3(BJ)": -22.1, "r²SCAN-D4": -20.2, "ωB97M(2)": -23.3, "CCSD(T)": -22.1}, "spread_across_methods_in_powers_of_ten": 3.1, "in_ωB97M-V": {"set_by": "the saddle", "ΔH_kJ_per_mol": 340, "log10_of_the_prefactor_of_exp(−ΔH/RT)_per_s": 14.3}}, "300 °C": {"log10_of_the_rate_per_s": {"ωB97M-V": -16.6, "PBE0-D3(BJ)": -15.6, "r²SCAN-D4": -14.1, "ωB97M(2)": -16.7, "CCSD(T)": -15.7}, "spread_across_methods_in_powers_of_ten": 2.6, "in_ωB97M-V": {"set_by": "the saddle", "ΔH_kJ_per_mol": 341, "log10_of_the_prefactor_of_exp(−ΔH/RT)_per_s": 14.5}}, "400 °C": {"log10_of_the_rate_per_s": {"ωB97M-V": -11.9, "PBE0-D3(BJ)": -11.1, "r²SCAN-D4": -9.8, "ωB97M(2)": -12.0, "CCSD(T)": -11.1}, "spread_across_methods_in_powers_of_ten": 2.2, "in_ωB97M-V": {"set_by": "the saddle", "ΔH_kJ_per_mol": 341, "log10_of_the_prefactor_of_exp(−ΔH/RT)_per_s": 14.6}}}, "species": [{"species": "SeH(vinyl)", "name": "hydrido(vinyl)selenium", "formula": "C2H4Se", "spin": "singlet", "starts_relaxed": {"by the learned potential": 32, "by DFT, until clearly higher": 4}, "in_PBE0-D3(BJ)": {"bonds_to_the_centre": [{"ligand": "H", "count": 1, "distances_Å": {"Se–H": 1.466}, "bond_order": 0.98, "relaxed_force_constant_N_per_m": 345, "ligand's_intrinsic_charge_e": 0.07}, {"ligand": "vinyl", "count": 1, "distances_Å": {"Se–C": 1.889}, "bond_order": 1.07, "relaxed_force_constant_N_per_m": 295, "ligand's_intrinsic_charge_e": -0.13}], "angles_degrees": {"C–Se–H": [95]}, "centre's_charge_e": {"intrinsic": 0.06, "Bader": 0.26}, "dipole_moment_D": 0.67, "highest_filled_level_eV": -6.4, "orbital_gap_eV": 6.08, "zero_point_energy_kJ_per_mol": 130.8, "entropy_at_298_K_J_per_mol_K": 286, "strongest_harmonic_infrared_bands_[cm⁻¹,km/mol]": [[574, 21], [912, 41], [992, 18], [1041, 18], [1667, 46]], "atoms_Å": "Se 0.000 0.000 0.000; H -1.261 0.082 -0.743; C -1.470 2.209 1.159; C -0.382 1.454 1.145; H -1.562 3.017 1.875; H -2.295 2.055 0.474; H 0.431 1.627 1.841"}}, {"species": "SeH2", "name": "selenium dihydride", "formula": "H2Se", "spin": "singlet", "starts_relaxed": {"by the learned potential": 8, "by DFT, until clearly higher": 3}, "in_PBE0-D3(BJ)": {"bonds_to_the_centre": [{"ligand": "H", "count": 2, "distances_Å": {"Se–H": 1.464}, "bond_order": 0.99, "relaxed_force_constant_N_per_m": 351, "ligand's_intrinsic_charge_e": 0.09}], "angles_degrees": {"H–Se–H": [91]}, "centre's_charge_e": {"intrinsic": -0.17, "Bader": 0.18}, "dipole_moment_D": 0.64, "highest_filled_level_eV": -7.11, "orbital_gap_eV": 6.62, "zero_point_energy_kJ_per_mol": 35.6, "entropy_at_298_K_J_per_mol_K": 219, "strongest_harmonic_infrared_bands_[cm⁻¹,km/mol]": [[1059, 2], [2441, 8], [2455, 7]], "atoms_Å": "Se 0.000 0.000 0.000; H -1.178 -0.353 -0.796; H -0.634 1.249 0.429"}}, {"species": "C2H2", "name": "acetylene", "formula": "C2H2", "smiles": "C#C", "spin": "singlet"}], "run_times": ["search over shapes, conformers and spins, with the learned potential OrbMol-v2, 3 runs (3 to 7 atoms): 10 to 53 s each on 4 vCPUs (AMD EPYC, Intel Xeon).", "PBE0-D3(BJ) relaxations and vibrations, in the DFT code, 3 runs (3 to 7 atoms): 8 to 133 s each on 4 vCPUs (AMD EPYC).", "single points in four functionals, with PBE0's charges and bond orders, in the DFT code, 4 runs (3 to 7 atoms): 9 to 117 s each on 4 vCPUs (AMD EPYC).", "CCSD(T) in a triple-zeta basis, and MP2 in a quadruple-zeta one, in the DFT code, 2 runs (7 atoms): 19 to 20 s each on 8 vCPUs (AMD EPYC).", "CCSD(T) in a triple-zeta basis, and MP2 in a quadruple-zeta one, in the DFT code, 2 runs (3 to 4 atoms): 4 to 8 s each on 4 vCPUs (AMD EPYC).", "search for the saddle point, with the learned potential OrbMol-v2 (7 atoms): 57 s on 4 vCPUs (AMD EPYC).", "PBE0-D3(BJ) saddle search and vibrations, in the DFT code (7 atoms): 200 s on 4 vCPUs (AMD EPYC)."]}